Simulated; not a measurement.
{"formula": "DyCuIn", "space_group": "P-62m", "property": "orbital make-up of the electronic states", "method": {"name": "r²SCAN, with Löwdin's projections of the states", "program": "our DFT code", "known_error": "In our tests on 61 crystals, our DFT code and VASP agreed within 0.05 eV on a centre and 1 point on a share nine times in ten, but another choice of orbitals often changes a share by 10 to 60% of itself, and typically moves a centre by 0.1 eV, or by 0.3 for an early metal's d and 0.7 for a metal's p."}, "notes": ["Our DFT code projects the states on free atoms' orbitals, made orthogonal by Löwdin's method, and our own script averages over energy, so counts and shares are approximate.", "A shell's centre is the mean energy of the middle 80% of its filled states, over all its element's atoms, and its marks are the means around their 10% and 90% points. Its count includes its share of the bonds, so a formally empty shell has one too.", "Energies are from the Fermi level, and states are counted down to −12 eV, or −17 for Dy 5d, In 5s and In 5p. A shell may have gaps between its marks, so its centre is a mean and needn't be a level. Weight in a distant band can pull a mark far out, and the centre too.", "Densities of states are of both spins, and are converged to about 5%, except beside narrow peaks and in dips. Those at the Fermi level are averaged over about 0.1 eV, so beside a steep edge they take in its tail.", "The rest of the states lies in shells that aren't named, such as most elements' outer s, or in no orbital, as between the atoms. Most metals' empty p shells aren't projected on, so their neighbours' counts and shares take in part of that weight.", "The d shell of Dy is wide enough to take in part of the neighbours' states, so its weight in the filled states and at the Fermi level can be too high.", "These states are calculated without spin–orbit coupling, which would split In 5p.", "The remaining notes are on the crystal's structure and ground state.", "Dy is calculated as trivalent, with its 4f electrons held in the core, so their moment and levels are left out. Its PAW file is pslibrary's, regenerated with an added f projector that was set by agreement with VASP."], "caution": "The crystal's structure or ground state is in some doubt; see the notes after the results.", "values": {"filled_shells": {"Dy 5d": {"electrons_per_atom": 2.2, "centre_eV": -2.16, "lower_mark_eV": -5.5, "upper_mark_eV": -0.3}, "Cu 3d": {"electrons_per_atom": 9.7, "centre_eV": -3.33, "lower_mark_eV": -3.8, "upper_mark_eV": -2.8}, "In 5s": {"electrons_per_atom": 1.2, "centre_eV": -5.92, "lower_mark_eV": -8.1, "upper_mark_eV": -2.2}, "In 5p": {"electrons_per_atom": 2.5, "centre_eV": -2.49, "lower_mark_eV": -5.8, "upper_mark_eV": -0.5}}, "states_at_the_fermi_level_per_eV_per_atom": 0.36, "mean_states_per_eV_per_atom_in_ranges_from_the_fermi_level": {"−1.5 to 0 eV": 0.55, "−0.3 to 0 eV": 0.45, "0 to 0.3 eV": 0.35, "0 to 1.5 eV": 0.5}, "shares_at_the_fermi_level_percent": {"Dy 5d": 52, "In 5p": 25, "Cu 3d": 6, "In 5s": 2, "the rest": 16}, "states_at_the_fermi_level_per_eV_per_atom_of_its_element": {"Dy 5d": 0.57, "Cu 3d": 0.062, "In 5s": 0.019, "In 5p": 0.27}}, "structure": {"cell": {"a": 7.468, "c": 3.857}, "sites": [["Dy", "3f", 0.4101, 0, 0], ["Cu", "1a", 0, 0, 0], ["Cu", "2d", "1/3", "2/3", 0.5], ["In", "3g", 0.7447, 0, 0.5]], "relaxed_in": "r²SCAN", "starting_structure": "a calculated one from the Materials Project"}, "ground_state": {"method": "r²SCAN", "program": "our DFT code", "energy_above_hull_meV_per_atom": 0, "magnetic_order_without_4f_moments": "none"}, "notes_on_the_results": {"notes": ["Within 1.5 eV of the Fermi level the density of states, per eV and atom and averaged over about 0.1 eV, is highest (0.70) at +1.20 eV. Within 1.5 eV of the Fermi level it is lowest (0.34) at +0.15 eV.", "The remaining notes are on the crystal's structure and ground state.", "Learned potentials relaxed some other structures of this formula and put them higher, and DFT didn't calculate them, so one may still be lower."]}, "run_times": {"this_property": ["Our DFT code, r²SCAN single point with density of states (9 atoms, 324 k-points, 1,700-point k-mesh for the density of states): 37 s on 16 vCPUs (AMD EPYC)."]}}